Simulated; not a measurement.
{"property": "core-level binding energies and their shifts (XPS)", "molecule": "CO", "molecule_name": "carbon monoxide", "structure_from": "One conformer of a single free molecule, which r²SCAN+rVV10 in our DFT code relaxed from the learned potential OrbMol's. Some such vapours are largely dimers, and some of these compounds may never have been made.", "series": ["Core levels of light diatomic gases, as free molecules, changing the molecule"], "definition": "A binding energy is the energy that takes one electron out of that atom's core shell, with the other electrons relaxed and the nuclei held, as in the main line of an X-ray photoelectron spectrum (XPS). It counts from the vacuum level. A shift is this line less the other, so that a positive one is a higher binding energy. Its initial-state part is the change in the depth of the shell's Kohn–Sham level without a hole, and its final-state part is the rest, which is negative where the hole is better screened. Satellites, multiplets and vibrations are left out.", "method": "Plane-wave PAW DFT in VASP 6.6.1, in r²SCAN, HSE06, RPBE and PBEsol, all on that one structure, with a cutoff of 450 eV, real-space projectors, Gaussian smearing of 0.05 eV and a cube 12 Å wide, with the Coulomb kernel cut off. The PAW files are C and O. Each energy is the difference of two self-consistent total energies, with and without the hole (ΔSCF). The hole is spherical and has no spin, and the rest of the core is frozen. The runs have no spin. The electron leaves the molecule. With a hole the bands' fillings are held, with few or no empty bands, so VASP's warnings of too few bands and of their order are expected. The energy is minimised until a step gains under 3 meV, or for at most 40 steps (twice, if those still gain over 30), in PBEsol from the ground state's orbitals, and then in each other functional from the last one's. That aims at the state which grows out of the ground state, though where the hole pulls an empty level down, electrons can drift into it. Charges are Bader's, from critic2, and count the hole's own. They're only a rough guide to a shift, since a hole makes its atom's basin swell, and the border between two atoms of one element moves easily.", "scale": "The calculation gives only differences, so each functional is made to match one measured line of each element, which no shift depends on: C 1s at 290.84 eV in CH4 gas (as given by Wang and Chong, 2025); O 1s at 539.9 eV in H2O gas (as given by Ozaki et al., 2016).", "known_errors": "Our lab check was on free molecules. r²SCAN missed 90 measured shifts between two gases or two atoms of one by 0.14 eV on average, or 7% of their mean size (HSE06 by 0.16 eV, RPBE by 0.21 eV and PBEsol by 0.17 eV), and by 0.8 at most, and had the right sign in 86 of the 86 of 0.2 eV or more. That met our own marks. On the molecules by which we chose the PAW files, r²SCAN's shifts differed on average from those of all-electron PySCF, whose whole core relaxes, by 0.05 eV for C (1%; 10 molecules; 0.03 eV in the final-state part alone) and 0.03 eV for O (2%; 8 molecules; 0.05 eV in the final-state part alone). A line also depends on its structure: bonds 0.02 Å shorter moved one molecule's Hf 4f by 0.22 eV.", "second_code": "PySCF repeated the shifts on the same structures, also with a spherical hole that has no spin, but always in the line's own shell, and with the whole core relaxed. Its r²SCAN has all electrons, scalar relativity (X2C), and Dyall's triple-zeta basis, with its core functions on the hole's atom. That missed 84 of our check's measured shifts by 0.14 eV on average, or 7%, where VASP's r²SCAN missed them by 0.13. Its CCSD(T) correlates the valence of a Hartree–Fock state, in which our own script holds the hole as a fixed potential. It has no relativity, and def2-TZVP, which is uncontracted on the hole's atom. That missed 59 of our check's measured shifts by 0.07 eV on average, or 3%, where VASP's r²SCAN missed them by 0.10.", "lines": [{"line": "C 1s", "atom": "C1", "which_is": "C bonded to O", "atoms_like_it_with_itself": 1, "bond_lengths_ang": {"O": [1.13]}, "binding_energy_eV": {"r²SCAN": 296.34, "HSE06": 296.51, "RPBE": 296.11, "PBEsol": 296.39}, "shifts": [{"from": "free CH4's C bonded to 4 H", "eV": {"r²SCAN": 5.5, "HSE06": 5.67, "RPBE": 5.27, "PBEsol": 5.55}, "initial-state_part_in_r²SCAN_eV": 3.69, "final-state_part_in_r²SCAN_eV": 1.81}], "that_shift_in_PySCF": {"eV": {"r²SCAN": 5.52, "CCSD(T)": 5.43}}, "in_r²SCAN": {"bader_charge_without_and_with_the_hole_e": [1.15, 1.26]}}, {"line": "O 1s", "atom": "O2", "which_is": "O bonded to C", "atoms_like_it_with_itself": 1, "bond_lengths_ang": {"C": [1.13]}, "binding_energy_eV": {"r²SCAN": 542.65, "HSE06": 542.61, "RPBE": 542.55, "PBEsol": 542.74}, "shifts": [{"from": "free H2O's O bonded to 2 H", "eV": {"r²SCAN": 2.75, "HSE06": 2.71, "RPBE": 2.65, "PBEsol": 2.84}, "initial-state_part_in_r²SCAN_eV": 2.81, "final-state_part_in_r²SCAN_eV": -0.06}], "that_shift_in_PySCF": {"eV": {"r²SCAN": 2.75, "CCSD(T)": 2.77}}, "in_r²SCAN": {"bader_charge_without_and_with_the_hole_e": [-1.15, -0.57]}}], "agreement_of_the_functionals": {"shifts_whose_sign_they_agree_on": 2, "shifts_whose_sign_they_disagree_on": 0, "their_mean_span": "0.29 eV, or 7% of the shifts' mean size"}, "structure": {"about": "In Å. The atoms with lines are numbered.", "atoms": ["C1 0.00 0.00 0.00", "O2 -1.13 -0.03 -0.02"]}, "run_times": ["a molecule's ground state and core hole in PySCF, in r²SCAN, 2 runs (2 atoms): 4 to 17 s each on 16 vCPUs (AMD EPYC).", "a molecule's ground state and core hole in PySCF, in CCSD(T), 2 runs (2 atoms): 6 s each on 16 vCPUs (AMD EPYC)."]}